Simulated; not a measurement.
{"material": "amorphous P₀.₉Ti₀.₁O₂.₄₅ on Ge₇Sn", "family": "amorphous insulators on silicon, germanium and other cubic channels", "design": {"channel": "Ge7Sn", "host": "P", "guest": "Ti", "share": 0.1, "nitrogen": 0}, "what": "one cell of amorphous P₀.₉Ti₀.₁O₂.₄₅", "formula": "Ti3O76P28", "method": "Quenched from the melt with the learned potential PET-MAD, which also gave the vibrations, and relaxed with its cell in r²SCAN (our DFT code). The gap with vibrations is from one snapshot, so its difference from the gap at rest is noisy. A gap is at Γ. It passes over one filled level for every 20 anions, and up to as many empty ones that are spread over fewer than ten atoms. The optical permittivity is from r²SCAN in VASP.", "check_against_measurements": {"summary": "This method failed its check, against internal photoemission from one group on 12 channels and photoemission from seven groups on silicon. Between channels, a change in the insulator's conduction edge over the channel's valence edge was 0.68 eV off (root mean square), where 0.5 was allowed and predicting no change gives 0.70. A change of insulator was 0.69 eV off for electrons, against 0.64, and 0.87 for holes, against 0.92. Without silica, both were about twice as far off as predicting no change. Against internal photoemission, the conduction edges of insulators other than silica lay 0.5 eV too low on silicon, on average, and 0.5 eV too high on germanium. Barriers for holes were 0.7 eV too high on average, and Al₂O₃'s and HfO₂'s on silicon 0.9 to 2.3 eV too high. Nine of the alloy channels weren't compared, SiGe among them. The channel's gap, which the barrier for electrons subtracts, is unchecked, as are the density, the permittivity and the bonds.", "properties": {}}, "caveats": ["By our own rule, a cell is partly crystallised if its cations' strongest Bragg peak is over half a perfect crystal's. Glassy ones have 0.15 to 0.4 of it, and some lie between.", "The hybrid's gaps of these glasses can miss those of real films by about 2 eV either way. Silica's is 9.9 eV against a measured 8.9 (Afanas'ev and Stesmans, 2000)."], "quench_ps": 14.1, "partly_crystallised": false, "density_g_cm3": 1.732, "optical_permittivity_zz": 1.947, "gap_ev": {"r2scan": 3.334, "hse06": 4.605, "dielectric_dependent_pbe0": 8.143, "dielectric_dependent_pbe0_with_vibrations": 7.947}, "cations": {"P": {"anions_around": 4.0, "median_bond_angstrom": 1.572}, "Ti": {"anions_around": 6.333, "median_bond_angstrom": 1.966}}, "largest_force_left_ev_angstrom": 0.424, "structure_from_learned_potential": {"lattice_angstrom": [[12.875, 0.0, 0.0], [0.0, 12.875, 0.0], [0.0, 0.0, 12.875]], "sites_fractional": [["Ti", 0.034, 0.4941, 0.1767], ["P", 0.1636, 0.4758, 0.9287], ["P", 0.9099, 0.3002, 0.2532], ["O", 0.8161, 0.8991, 0.2033], ["O", 0.9557, 0.5723, 0.3036], ["O", 0.433, 0.6136, 0.4323], ["O", 0.8516, 0.2569, 0.8235], ["P", 0.1688, 0.3075, 0.6445], ["O", 0.4378, 0.771, 0.1535], ["O", 0.7566, 0.8299, 0.0352], ["O", 0.9364, 0.5457, 0.0583], ["O", 0.8229, 0.8731, 0.8275], ["O", 0.1225, 0.2891, 0.7572], ["O", 0.7649, 0.6364, 0.9998], ["O", 0.8655, 0.3372, 0.5979], ["O", 0.6961, 0.027, 0.1349], ["O", 0.6907, 0.1454, 0.8451], ["O", 0.1305, 0.7039, 0.8103], ["O", 0.8067, 0.1657, 0.9993], ["P", 0.7056, 0.9404, 0.2246], ["O", 0.1566, 0.5379, 0.023], ["P", 0.8103, 0.1675, 0.876], ["O", 0.6615, 0.9572, 0.8885], ["O", 0.0223, 0.2501, 0.2452], ["O", 0.8643, 0.7036, 0.1549], ["O", 0.8969, 0.8322, 0.4852], ["P", 0.1897, 0.4806, 0.5897], ["P", 0.27, 0.8574, 0.3415], ["O", 0.2288, 0.5237, 0.494], ["P", 0.6762, 0.4373, 0.3649], ["P", 0.3406, 0.8463, 0.1287], ["O", 0.21, 0.3593, 0.924], ["O", 0.0519, 0.8263, 0.1519], ["O", 0.2198, 0.2625, 0.2232], ["O", 0.0113, 0.9324, 0.8187], ["O", 0.3536, 0.768, 0.3684], ["P", 0.866, 0.559, 0.3728], ["O", 0.6988, 0.6619, 0.7024], ["O", 0.9164, 0.407, 0.1998], ["P", 0.8843, 0.6476, 0.0504], ["P", 0.5598, 0.7563, 0.1685], ["O", 0.3123, 0.6554, 0.731], ["O", 0.8924, 0.489, 0.4695], ["O", 0.1925, 0.2133, 0.5898], ["P", 0.6019, 0.1052, 0.1141], ["P", 0.1015, 0.3126, 0.8752], ["O", 0.5761, 0.0885, 0.9932], ["P", 0.7033, 0.8671, 0.8189], ["O", 0.8641, 0.5767, 0.7739], ["O", 0.658, 0.8615, 0.714], ["P", 0.8024, 0.6045, 0.6841], ["O", 0.0905, 0.3741, 0.1117], ["O", 0.3556, 0.9126, 0.04], ["O", 0.0573, 0.4316, 0.8781], ["O", 0.7199, 0.3937, 0.4717], ["Ti", 0.9058, 0.8392, 0.1008], ["P", 0.8161, 0.421, 0.5436], ["O", 0.8644, 0.2974, 0.3564], ["O", 0.9354, 0.7356, 0.9889], ["O", 0.7112, 0.7671, 0.5268], ["O", 0.5105, 0.7856, 0.4933], ["O", 0.2289, 0.5308, 0.8409], ["O", 0.0503, 0.229, 0.9293], ["P", 0.1984, 0.6265, 0.7666], ["O", 0.4748, 0.7505, 0.6959], ["P", 0.6012, 0.0677, 0.8762], ["P", 0.513, 0.5328, 0.4895], ["O", 0.2435, 0.7679, 0.1224], ["O", 0.611, 0.8649, 0.1768], ["O", 0.5148, 0.0655, 0.8056], ["O", 0.2489, 0.9296, 0.4237], ["O", 0.6357, 0.3629, 0.2921], ["P", 0.4138, 0.728, 0.4662], ["O", 0.8213, 0.6629, 0.4141], ["P", 0.8276, 0.7474, 0.5085], ["P", 0.7703, 0.256, 0.0791], ["O", 0.8659, 0.6766, 0.6038], ["P", 0.1241, 0.3205, 0.2171], ["O", 0.1737, 0.7917, 0.3], ["P", 0.9167, 0.9516, 0.875], ["O", 0.6686, 0.7634, 0.8801], ["O", 0.1095, 0.641, 0.1902], ["O", 0.4662, 0.435, 0.5177], ["O", 0.2576, 0.3979, 0.657], ["P", 0.6999, 0.7385, 0.9955], ["O", 0.3355, 0.7299, 0.5581], ["O", 0.6006, 0.5276, 0.4017], ["Ti", 0.6028, 0.735, 0.6188], ["O", 0.7644, 0.5106, 0.6113], ["O", 0.593, 0.7199, 0.0503], ["O", 0.0967, 0.396, 0.5889], ["O", 0.7693, 0.5074, 0.3194], ["O", 0.6801, 0.9687, 0.33], ["O", 0.1502, 0.5663, 0.6698], ["O", 0.1066, 0.4235, 0.2833], ["P", 0.3574, 0.7623, 0.681], ["O", 0.3205, 0.9022, 0.2374], ["O", 0.8621, 0.0598, 0.8501], ["P", 0.1371, 0.7522, 0.1878], ["O", 0.5117, 0.0923, 0.1787], ["O", 0.5614, 0.6019, 0.5742], ["O", 0.3027, 0.8552, 0.7107], ["O", 0.6587, 0.2133, 0.1144], ["O", 0.8436, 0.2287, 0.1723], ["O", 0.7649, 0.3599, 0.0377], ["O", 0.9155, 0.9414, 0.9944], ["O", 0.5847, 0.679, 0.2459]]}, "structure_after_r2scan": {"lattice_angstrom": [[11.985, -0.947, -0.309], [-0.947, 13.957, -0.408], [-0.309, -0.408, 12.856]], "sites_fractional": [["Ti", 0.0237, 0.5408, 0.1621], ["P", 0.099, 0.4988, 0.903], ["P", 0.9487, 0.3377, 0.2442], ["O", 0.8188, 0.9249, 0.2125], ["O", 0.9361, 0.6091, 0.2833], ["O", 0.4234, 0.6096, 0.416], ["O", 0.9204, 0.2038, 0.8109], ["P", 0.1374, 0.2236, 0.699], ["O", 0.4151, 0.7844, 0.1676], ["O", 0.7377, 0.8411, 0.0358], ["O", 0.8785, 0.5748, 0.0788], ["O", 0.8099, 0.8548, 0.8393], ["O", 0.1618, 0.2848, 0.8087], ["O", 0.7223, 0.6579, 0.9987], ["O", 0.8799, 0.3809, 0.5708], ["O", 0.7076, 0.0379, 0.1411], ["O", 0.7251, 0.1168, 0.8406], ["O", 0.0941, 0.5992, 0.6203], ["O", 0.8639, 0.1458, 0.9933], ["P", 0.7085, 0.9646, 0.2323], ["O", 0.0625, 0.558, 0.9885], ["P", 0.8579, 0.1314, 0.8694], ["O", 0.6535, 0.9466, 0.8821], ["O", 0.0809, 0.3442, 0.26], ["O", 0.8257, 0.7325, 0.1657], ["O", 0.9444, 0.8225, 0.471], ["P", 0.1349, 0.3494, 0.5884], ["P", 0.2848, 0.8504, 0.3733], ["O", 0.1287, 0.3746, 0.4822], ["P", 0.6524, 0.4336, 0.3461], ["P", 0.3529, 0.8779, 0.1632], ["O", 0.1966, 0.4342, 0.9281], ["O", 0.037, 0.8545, 0.1819], ["O", 0.2827, 0.4356, 0.2807], ["O", 0.0207, 0.9003, 0.8308], ["O", 0.3468, 0.7553, 0.3754], ["P", 0.8527, 0.5803, 0.3586], ["O", 0.7227, 0.666, 0.6975], ["O", 0.9264, 0.427, 0.1856], ["P", 0.8478, 0.6717, 0.0664], ["P", 0.5449, 0.7755, 0.1801], ["O", 0.2931, 0.5809, 0.6924], ["O", 0.8957, 0.5145, 0.4423], ["O", 0.1309, 0.121, 0.7025], ["P", 0.6301, 0.1155, 0.1082], ["P", 0.1094, 0.3325, 0.9034], ["O", 0.5978, 0.0786, 0.9882], ["P", 0.6819, 0.8547, 0.8218], ["O", 0.8984, 0.6016, 0.7683], ["O", 0.6371, 0.8402, 0.7126], ["P", 0.8323, 0.6229, 0.678], ["O", 0.1379, 0.4655, 0.1314], ["O", 0.3993, 0.951, 0.0971], ["O", 0.0187, 0.4007, 0.8609], ["O", 0.707, 0.4157, 0.4577], ["Ti", 0.8924, 0.856, 0.1135], ["P", 0.8232, 0.452, 0.5232], ["O", 0.8837, 0.3168, 0.3347], ["O", 0.921, 0.7484, 0.0101], ["O", 0.7445, 0.7813, 0.5403], ["O", 0.5171, 0.7711, 0.5047], ["O", 0.1358, 0.562, 0.8111], ["O", 0.0832, 0.2721, 0.9887], ["P", 0.1608, 0.5502, 0.6896], ["O", 0.4829, 0.674, 0.678], ["P", 0.6132, 0.0523, 0.8709], ["P", 0.4989, 0.5344, 0.4707], ["O", 0.2282, 0.8288, 0.1322], ["O", 0.6045, 0.8817, 0.1829], ["O", 0.5183, 0.0526, 0.799], ["O", 0.2812, 0.9036, 0.4715], ["O", 0.627, 0.3521, 0.2714], ["P", 0.4088, 0.7107, 0.4664], ["O", 0.8105, 0.6654, 0.4198], ["P", 0.8573, 0.7528, 0.5081], ["P", 0.8379, 0.2439, 0.0548], ["O", 0.8995, 0.6945, 0.6022], ["P", 0.1678, 0.444, 0.2482], ["O", 0.1688, 0.8039, 0.3142], ["P", 0.9265, 0.9289, 0.883], ["O", 0.6232, 0.7648, 0.8827], ["O", 0.0919, 0.6843, 0.1636], ["O", 0.4322, 0.4691, 0.5344], ["O", 0.229, 0.2871, 0.6314], ["P", 0.6649, 0.7503, 0.998], ["O", 0.3241, 0.6982, 0.5543], ["O", 0.5475, 0.4861, 0.3712], ["Ti", 0.6213, 0.7193, 0.6096], ["O", 0.7838, 0.5311, 0.5995], ["O", 0.5571, 0.7327, 0.0605], ["O", 0.0415, 0.2735, 0.6396], ["O", 0.7407, 0.5208, 0.3076], ["O", 0.6865, 0.9994, 0.3359], ["O", 0.1486, 0.4372, 0.6756], ["O", 0.107, 0.5269, 0.2945], ["P", 0.3593, 0.6883, 0.6792], ["O", 0.3483, 0.9084, 0.2844], ["O", 0.887, 0.0269, 0.8483], ["P", 0.1238, 0.7877, 0.1959], ["O", 0.536, 0.1286, 0.1694], ["O", 0.6002, 0.6047, 0.5212], ["O", 0.3241, 0.7622, 0.7477], ["O", 0.7176, 0.2086, 0.0981], ["O", 0.9202, 0.2491, 0.1529], ["O", 0.8362, 0.3253, 0.9913], ["O", 0.9271, 0.9376, 0.0027], ["O", 0.5741, 0.7128, 0.2587]]}, "run_times": ["r²SCAN and HSE06 on the channel's crystal in our DFT code (8 atoms): 55 s on 16 vCPUs (Intel Xeon).", "melt, quench and vibrations of the glass with PET-MAD, 6 runs (107 atoms): 1,112 to 1,223 s each on 4 vCPUs (Intel Xeon).", "r²SCAN relaxation of the glass in our DFT code, 6 runs (107 atoms): 499 to 1,211 s each on 16 vCPUs (AMD EPYC, Intel Xeon).", "levels of the glass in our DFT code, once with HSE06 and twice with dielectric-dependent PBE0, 6 runs (107 atoms): 245 to 419 s each on 16 vCPUs (AMD EPYC, Intel Xeon).", "melt and quench of the insulator on the channel with PET-MAD, 10 runs (242 atoms): 540 to 1,627 s each on 16 vCPUs (AMD EPYC, Intel Xeon).", "r²SCAN relaxation of the stack in our DFT code, 10 runs (242 atoms): 403 to 957 s each on 16 vCPUs (AMD EPYC, Intel Xeon)."]}